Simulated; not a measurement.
{"formula": "TmBe13", "space_group": "Fm-3c", "property": "plasma frequency and Fermi velocity", "method": {"name": "r²SCAN", "program": "Our DFT code and BoltzTraP2 26.3.1", "known_error": "In our tests on 28 metals, its plasma frequencies missed the measured ones by 13% in the median and were mostly too high, most of all in the magnets Fe and FeSn, at 1.7 and 2.6 times the measured."}, "notes": ["BoltzTraP2 interpolated the bands from 511 irreducible k-points. The sums over the Fermi surface are at 300 K, without spin–orbit coupling. The plasma frequency is Drude's, unscreened. All electrons are taken to have one mean free path λ, which isn't calculated. Correlations that make electrons heavier are left out.", "The remaining notes are on the crystal's structure and ground state.", "Tm is calculated as trivalent, with its 4f electrons held in the core, so their moment and levels are left out. Its PAW file is pslibrary's, regenerated with an added f projector that was set by agreement with VASP."], "structure": {"cell": {"a": 10.132}, "sites": [["Tm", "8a", 0.25, 0.25, 0.25], ["Be", "8b", 0, 0, 0], ["Be", "96i", 0, 0.1144, 0.1768]], "relaxed_in": "r²SCAN", "starting_structure": "a calculated one from the Materials Project"}, "values": {"plasma_frequency_eV": 4.26, "rms_fermi_velocity_1e5_m_per_s": 6.11, "resistivity_times_mean_free_path_1e-16_ohm_m2": 17.5}, "ground_state": {"method": "r²SCAN", "program": "our DFT code", "energy_above_hull_meV_per_atom": 0, "magnetic_order_without_4f_moments": "none"}, "run_times": {"this_property": ["Our DFT code, r²SCAN single point with band energies, 9 runs (28 atoms, 6×6×6 k-mesh): from 6 s (bands at 20 k-points) to 22 s (bands at 511 k-points) on 16 vCPUs (AMD EPYC), summing to 2.1 min.", "BoltzTraP2, band interpolation and Boltzmann transport, 5 runs (28 atoms, 6 bands): from 6 s (20 irreducible k-points) to 11 s (511 irreducible k-points) on 4 vCPUs (Intel Xeon), summing to 41 s.", "Together these used 36 vCPU-minutes."]}}